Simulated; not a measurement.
{"formula": "VW4Al", "space_group": "C2/m", "property": "relaxed structure and formation energy", "method": {"name": "r²SCAN", "program": "dft", "known_error": "On alloys and other crystals with few anions or none in our tests, it missed measured formation enthalpies by 0.05 eV per atom and volumes by 1.5% on average. Its competing phases and elements may have used any of our builds. Put on one zero, their energies agreed within 0.13 meV per atom in nine of ten, but about one magnetic run in fifty ended in another state."}, "notes": ["A learned potential took the relaxation's first steps, and DFT finished it. No distortion of lower symmetry was looked for, except any that an order of spins or orbitals brings, so the crystal may be unstable against one.", "The values with spin–orbit coupling rest on a further run, with no atom moved. All the others leave it out.", "The hull is built from a list of measured and predicted phases of these elements, in the same method. Most of those were relaxed by a learned potential and then loosely by DFT, which in a few left the potential's cell as it was.", "In our tests the cohesive energies of 22 transition metals missed by 0.4 eV per atom on average, and a compound carries its elements' errors in proportion.", "The states at the Fermi level are averaged over about 0.1 eV.", "A label such as W1 counts that element's sites, in the structure's order.", "The formation energy is relative to bcc V, bcc W and fcc Al.", "Our list of phases has no other structure of this formula, so none was compared."], "structure": {"cell": {"a": 9.333, "b": 4.426, "c": 5.443, "beta": 125.28}, "sites": [["V", "2a", 0, 0, 0], ["W", "4i", 0.3267, 0, 0.4986], ["W", "4i", 0.3402, 0, 0.017], ["Al", "2c", 0, 0, 0.5]], "relaxed_in": "r²SCAN", "before_relaxation": {"source": "a calculated one from the Alexandria database", "space_group": "C2/m", "cell": {"a": 9.38, "b": 4.458, "c": 5.463, "beta": 125.25}, "sites": [["V", "2a", 0, 0, 0], ["W", "4i", 0.3268, 0, 0.4985], ["W", "4i", 0.3399, 0, 0.0165], ["Al", "2c", 0, 0, 0.5]]}}, "values": {"formation_energy_eV_per_atom": -0.079, "energy_above_hull_meV_per_atom": 43, "cohesive_energy_eV_per_atom": 6.77, "band_gap_eV": 0.0, "states_at_fermi_level_per_eV_per_atom": 0.42, "unenhanced_sommerfeld_coefficient_mJ_per_K2_per_mol_of_atoms": 1.0, "density_g_per_cm3": 14.71, "volume_Å3_per_atom": 15.3, "magnetic_order": "none", "formation_energy_with_spin_orbit_eV_per_atom": -0.07, "band_gap_with_spin_orbit_eV": 0.0, "states_at_fermi_level_with_spin_orbit_per_eV_per_atom": 0.42, "dimensions_of_bonding": 3, "is_polar": false, "nearest_neighbours_Å": {"W–W": 2.64, "V–W": 2.67, "V–Al": 2.72}, "neighbours": {"V": "12 W (6 at 2.67 to 2.70 and 6 at 3.12 to 3.14 Å) and 2 Al at 2.72 Å", "W1": "8 W (5 at 2.64 to 2.75 and 3 at 3.19 to 3.23 Å), 3 V (1 at 2.67 and 2 at 3.14 Å) and 3 Al (2 at 2.74 and 1 at 3.05 Å)", "W2": "8 W (5 at 2.67 to 2.75 and 3 at 3.09 to 3.19 Å), 3 V (2 at 2.70 and 1 at 3.12 Å) and 3 Al (1 at 2.77 and 2 at 3.08 Å)", "Al": "2 V at 2.72 Å and 12 W at 2.74 to 3.08 Å"}, "lowest_mixture_of_other_formulas": [{"formula": "VW7", "space_group": "P4/mmm", "share_of_atoms": 0.635, "formation_energy_eV_per_atom": -0.056, "structure_is_from": "OQMD"}, {"formula": "VAl3", "space_group": "I4/mmm", "share_of_atoms": 0.222, "formation_energy_eV_per_atom": -0.336, "structure_is_from": "the Materials Project"}, {"formula": "V2W7", "space_group": "P-3m1", "share_of_atoms": 0.143, "formation_energy_eV_per_atom": -0.087, "structure_is_by_analogy": true}], "energy_above_that_mixture_meV_per_atom": 43}, "notes_on_the_results": {"notes": ["No lower state came from starting with parallel or opposed spins."]}, "run_times": {"relaxation_and_ground_state": ["The learned potential PET-OMat, first guess at the structure, which DFT may not use (6 atoms): 9 s on 4 vCPUs (AMD EPYC).", "r²SCAN single point, 6 runs (6 atoms): from 6 s (384 k-points, light settings) to 18 s (384 k-points, spin-polarised, light settings) on 4 vCPUs, summing to 69 s.", "r²SCAN single point, 4 runs (12 atoms, 192 k-points, spin-polarised, light settings): 9 to 14 s each on 16 vCPUs (AMD EPYC), summing to 43 s.", "r²SCAN relaxation, 2 runs (6 atoms): 11 s (480 k-points, 8 steps) and 11 s (972 k-points, 4 steps) on 16 vCPUs (AMD EPYC).", "r²SCAN single point with band energies (6 atoms, 525 k-points, bands at 614 k-points): 7 s on 16 vCPUs (AMD EPYC).", "r²SCAN single point with density of states (6 atoms, 240 k-points, 1,920-point k-mesh for the density of states): 7 s on 16 vCPUs (AMD EPYC).", "r²SCAN+SOC single point with density of states (6 atoms, 240 k-points, 1,920-point k-mesh for the density of states): 26 s on 16 vCPUs (AMD EPYC).", "Together these used 33 vCPU-minutes."]}}